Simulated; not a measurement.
{"formula": "Hf9W4Se", "space_group": "P6_3/mmc", "property": "relaxed structure and formation energy", "method": {"name": "r²SCAN", "program": "dft", "known_error": "On alloys and other crystals with few anions or none in our tests, it missed measured formation enthalpies by 0.05 eV per atom and volumes by 1.5% on average. Its competing phases and elements may have used any of our builds. Put on one zero, their energies agreed within 0.13 meV per atom in nine of ten, but about one magnetic run in fifty ended in another state."}, "notes": ["A learned potential took the relaxation's first steps, and DFT finished it. No distortion of lower symmetry was looked for, except any that an order of spins or orbitals brings, so the crystal may be unstable against one.", "The values with spin–orbit coupling rest on a further run, with no atom moved. All the others leave it out.", "The hull is built from a list of measured and predicted phases of these elements, in the same method. Most of those were relaxed by a learned potential and then loosely by DFT, which in a few left the potential's cell as it was.", "In our tests the cohesive energies of 22 transition metals missed by 0.4 eV per atom on average, and a compound carries its elements' errors in proportion.", "The states at the Fermi level are averaged over about 0.1 eV.", "A label such as Hf1 counts that element's sites, in the structure's order.", "The formation energy is relative to hcp Hf, bcc W and trigonal Se.", "Our list of phases has no other structure of this formula, so none was compared."], "values": {"formation_energy_eV_per_atom": -0.265, "energy_above_hull_meV_per_atom": 6, "cohesive_energy_eV_per_atom": 6.81, "band_gap_eV": 0.0, "states_at_fermi_level_per_eV_per_atom": 0.73, "unenhanced_sommerfeld_coefficient_mJ_per_K2_per_mol_of_atoms": 1.71, "density_g_per_cm3": 14.13, "volume_Å3_per_atom": 20.32, "magnetic_order": "none", "formation_energy_with_spin_orbit_eV_per_atom": -0.262, "band_gap_with_spin_orbit_eV": 0.0, "states_at_fermi_level_with_spin_orbit_per_eV_per_atom": 0.73, "dimensions_of_bonding": 3, "is_polar": false, "nearest_neighbours_Å": {"W–W": 2.72, "Hf–Se": 2.74, "Hf–W": 2.86}, "neighbours": {"Hf1": "2 W at 2.93 Å, 1 Se at 3.19 Å and 10 Hf (2 at 3.21, 4 at 3.26 and 4 at 3.30 Å)", "Hf2": "1 Se at 2.74 Å, 4 W (1 at 2.86, 1 at 2.95 and 2 at 3.08 Å) and 9 Hf at 3.04 to 3.67 Å", "W1": "6 W at 2.72 Å and 6 Hf at 2.95 Å [icosahedron]", "W2": "4 W (2 at 2.72 and 2 at 2.88 Å) and 8 Hf (2 at 2.86, 2 at 2.93 and 4 at 3.08 Å) [icosahedron]", "Se": "9 Hf (6 at 2.74 and 3 at 3.19 Å)"}, "lowest_mixture_of_other_formulas": [{"formula": "HfW2", "space_group": "Fd-3m", "share_of_atoms": 0.429, "formation_energy_eV_per_atom": -0.166, "structure_is_from": "the Materials Project"}, {"formula": "Hf", "share_of_atoms": 0.357}, {"formula": "Hf2Se", "space_group": "P6_3/mmc", "share_of_atoms": 0.214, "formation_energy_eV_per_atom": -0.932, "structure_is_from": "the Materials Project"}], "energy_above_that_mixture_meV_per_atom": 6}, "structure": {"cell": {"a": 8.726, "c": 8.628}, "sites": [["Hf", "6h", 0.5441, 0.0882, 0.25], ["Hf", "12k", 0.1932, 0.3864, 0.0481], ["W", "2a", 0, 0, 0], ["W", "6h", 0.8901, 0.7802, 0.25], ["Se", "2c", "1/3", "2/3", 0.25]], "relaxed_in": "r²SCAN", "before_relaxation": {"source": "a calculated one from the Materials Project", "space_group": "P6_3/mmc", "cell": {"a": 8.747, "c": 8.656}, "sites": [["Hf", "6h", 0.5426, 0.0852, 0.25], ["Hf", "12k", 0.1933, 0.3866, 0.0477], ["W", "2a", 0, 0, 0], ["W", "6h", 0.8899, 0.7798, 0.25], ["Se", "2c", "1/3", "2/3", 0.25]]}}, "notes_on_the_results": {"notes": ["The relaxed crystal is itself among the listed phases, one from the Materials Project, and the Materials Project or the COD lists a sample in its space group.", "No lower state came from starting with parallel or opposed spins."]}, "run_times": {"relaxation_and_ground_state": ["The learned potential PET-MAD, first guess at the structure, which DFT may not use (28 atoms): 10 s on 4 vCPUs (AMD EPYC).", "r²SCAN single point, 2 runs (28 atoms): 37 s (4×4×4 k-mesh, light settings) and 47 s (3×3×3 k-mesh, spin-polarised) on 4 vCPUs (AMD EPYC).", "r²SCAN single point, 10 runs: from 24 s (28 atoms, 4×4×4 k-mesh, spin-polarised, light settings) to 1.9 min (56 atoms, 32 k-points, spin-polarised, light settings) on 16 vCPUs (AMD EPYC), summing to 8.6 min.", "r²SCAN relaxation (28 atoms, 5×5×5 k-mesh, 5 steps): 27 s on 16 vCPUs (AMD EPYC).", "r²SCAN single point with band energies (28 atoms, 5×5×5 k-mesh, bands at 58 k-points): 46 s on 16 vCPUs (AMD EPYC).", "r²SCAN single point with density of states (28 atoms, 4×4×4 k-mesh, 8×8×8 k-mesh for the density of states): 28 s on 16 vCPUs (AMD EPYC).", "r²SCAN+SOC single point with density of states (28 atoms, 4×4×4 k-mesh, 8×8×8 k-mesh for the density of states): 2.2 min on 16 vCPUs (AMD EPYC).", "Together these used 3.4 vCPU-hours."]}}